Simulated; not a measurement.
{"formula": "RbKFe2Cl8", "space_group": "C2/m", "property": "magnetic ordering temperature, exchange couplings and magnons", "method": {"name": "r²SCAN+U+rVV10 (U = 2.5 eV on Fe) fit to collinear orders' energies, with a classical Monte Carlo", "program": "The DFT code and UppASD 6.0.2", "known_error": "On oxides and fluorides with a U it was mostly too low, and came within a quarter of the measured ordering temperature for 7 of 9 in our first test but only 1 of 11 in a second, where it gave 0.1 to 2 times the measured one, and it was far too high for a ferromagnetic iodide."}, "notes": ["These values belong to the calculated collinear order, which may well not be the real one, and another order would have others.", "The couplings are from the energies of collinear orders, with the relaxed crystal held. 19 runs were made, in cells of up to 24 atoms. The k-meshes have 15 to 30 points.", "The model leaves out anisotropy, which can hold a collinear order against a small gain.", "The Curie–Weiss temperature is much rougher than an ordering temperature, and can have the wrong sign where couplings compete.", "A coupling's neighbours are the number of such pairs that an atom of its first site has, on average.", "With the same couplings, quantum spins S would have mean-field and Curie–Weiss temperatures (S + 1)/S times as large as these classical ones.", "With a U the couplings and magnons may still be too strong. Classical spins order too low, which can hide that in the temperature.", "The remaining notes are on the crystal's structure and ground state.", "In our tests on five chlorides and bromides, the gap in r²SCAN with a U was up to 1.5 eV too narrow.", "r²SCAN+U+rVV10 can choose the wrong magnetic order, or give one to a crystal that really has none."], "caution": "Some of these results are doubtful; see the notes after them.", "values": {"neel_temperature_K": null, "mean_field_temperature_K": null, "curie_weiss_temperature_K": -2.1, "model_keeps_the_order": false, "magnon_bandwidth_meV": null, "mean_spins_with_what_they_induce_μB": {"Fe": 5.0}, "chief_couplings": [{"pair": "Fe–Fe", "distance_Å": 5.25, "neighbours": 1, "spins": "parallel", "J_meV": 0.29}, {"pair": "Fe–Fe", "distance_Å": 5.42, "neighbours": 1, "spins": "parallel", "J_meV": 0.4}, {"pair": "Fe–Fe", "distance_Å": 6.13, "neighbours": 4, "spins": "half opposed", "J_meV": 0.34}, {"pair": "Fe–Fe", "distance_Å": 7.13, "neighbours": 2, "spins": "half opposed", "J_meV": -0.11}, {"pair": "Fe–Fe", "distance_Å": 7.17, "neighbours": 2, "spins": "opposed", "J_meV": -1.02}, {"pair": "Fe–Fe", "distance_Å": 7.51, "neighbours": 2, "spins": "half opposed", "J_meV": -0.09}, {"pair": "Fe–Fe", "distance_Å": 8.89, "neighbours": 2, "spins": "opposed", "J_meV": -0.03}, {"pair": "Fe–Fe", "distance_Å": 8.99, "neighbours": 2, "spins": "opposed", "J_meV": -0.03}]}, "structure": {"cell": {"a": 9.937, "b": 7.172, "c": 10.371, "beta": 92.1}, "sites": [["Rb", "2a", 0, 0, 0], ["K", "2c", 0, 0, 0.5], ["Fe", "4i", 0.437, 0, 0.7435], ["Cl", "4i", 0.3183, 0, 0.5597], ["Cl", "4i", 0.3288, 0, 0.9257], ["Cl", "8j", 0.0678, 0.2501, 0.7443]], "relaxed_in": "r²SCAN+U+rVV10 (U = 2.5 eV on Fe)", "starting_structure": "a calculated one from the Alexandria database"}, "ground_state": {"method": "r²SCAN+U+rVV10", "program": "dft", "energy_above_hull_meV_per_atom": 28, "magnetic_order": "antiferromagnetic"}, "notes_on_the_results": {"notes": ["They are fitted to E = −Σ J e·e over pairs of unit vectors, so a positive J favours parallel spins. There are 8 couplings, out to 9.0 Å, which take in those of longer bonds. The fit has no separate term for 2 bonds within that reach, the shortest at 8.80 Å, so their couplings are either missing or taken in by others. The fit misses the energies by 0.00 meV per spin, where those energies span 3.6 meV per spin.", "All of one atom's couplings add up to: Fe +2.85 meV. In such a sum each counts as positive where it favours this order. In the model, parallel spins lie 1.7 meV per spin above this order, with the structure held.", "Cooled in UppASD, the model ends in a spiral or canted state, 0.02 meV per spin below this order. That gain is 1.7% of the cooled state's energy. In that state the Fe–Fe pairs at 6.13 Å that are opposed in this order have a mean cosine of +0.05, and the Fe–Fe pairs at 6.13 Å that are parallel in this order have a mean cosine of +0.12.", "In a classical Monte Carlo (UppASD) the cooled state orders at 5.2 K, against 11 K in mean field. Since that state isn't the collinear order that was calculated, neither of its temperatures is given as a value.", "The remaining notes are on the crystal's structure and ground state.", "The crystal's relaxation moved far from the starting structure."]}, "run_times": {"this_property": ["r²SCAN+U+rVV10 single point, 17 runs (24 atoms, spin-polarised): from 5 s (15 k-points) to 25 s (18 k-points) on 16 vCPUs, summing to 3.8 min.", "r²SCAN+U+rVV10 single point, 2 runs (12 atoms, 30 k-points, spin-polarised): 34 to 49 s each on 4 vCPUs (Intel Xeon).", "UppASD, classical Heisenberg Monte Carlo temperature scan with the model's ground state (4 spins and 32 couplings per cell, supercells of some thousands of spins): 38 s on 16 vCPUs (Intel Xeon).", "Together these used 76 vCPU-minutes."]}}